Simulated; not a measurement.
{"material": "amorphous Al₆₃Zr₃₇ oxide", "family": "amorphous high-κ oxides", "design": {"base": "Al", "second": "Zr", "second_percent": 37, "third": null, "third_percent": 0, "fourth": null, "fourth_percent": 0, "nitrogen": 0}, "nominal_atomic_percent": {"Al": 23.46, "O": 62.76, "Zr": 13.78}, "method": "One cell of this glass, which learned potentials quenched from the melt and DFT then relaxed. One cell's values scatter about the glass's. Springs kept the hot anions from pairing. So fast a quench leaves more disorder than a real glass has, and the composition may really crystallise or unmix. VASP then calculated the cells in r²SCAN+rVV10 at one k-point, without spin. A cell counts as relaxed if no force is over 0.15 eV/Å. A learned potential proposes how the ions follow a strain or a field, and directions in which it slides are pinned. That can leave one cell's modulus a fifth too high. The moduli are Voigt's averages, an upper bound. Neighbours are counted within 1.32 times the cation's usual distance to its three nearest anions, and their means are over the cations. The mean bond length averages each kind of bond's median. The formation energy is from the elements' crystals and molecules, whose runs had their own cutoff and k-meshes, with no correction. The electrons' responses are plain r²SCAN's. The spectrum is of independent electrons on a finer mesh, with the empty bands raised by HSE06's shift. Tauc's line is fitted where α is 30,000 to 200,000 per cm, and no gap is given where it ends well below the cells' lowest transitions. The index is at 633 nm, from ε∞ in a finite field, with that spectrum's dispersion.", "check_against_measurements": {"summary": "Against measurements on dense films and bulk glasses of oxides and oxynitrides, this method's mean error, and its root-mean-square error in a change, were: density 1% low and 5% (45 cases); Young's modulus 18% low and 21% (29 cases); index 1% high and 3% (34 cases); dielectric constant κ 3% low and 37% (76 cases); Tauc gap 13% low and 23% (31 cases, and 1 with no value). Over amorphous materials of all sorts, they were 1% high and 2% for 50 bond lengths, and 1% high and 13% for 53 coordination numbers. No formation energy or thermal conductivity was compared.", "properties": {"density": {"bar": "met", "least_change_taken_as_resolved": "12%"}, "Young's modulus": {"bar": "missed, with an error in a change of 21% (23% among films), against a bar of 11% and 64% for predicting no change", "least_change_taken_as_resolved": "26%"}, "refractive index": {"bar": "missed, with an error in a change of 4.1% among films, against a bar of 3.5% and 19% for predicting no change", "least_change_taken_as_resolved": "7%"}, "dielectric constant κ": {"bar": "missed, with an error in a change of 37% (45% among films), against a bar of 15% and 90% for predicting no change", "least_change_taken_as_resolved": "57%"}, "Tauc gap": {"bar": "missed, with an error in a change of 23%, against a bar of 9% and 39% for predicting no change", "least_change_taken_as_resolved": "26%"}, "mean bond length": {"bar": "missed, with an error in a change of 2.7% among films, against a bar of 2% and 22% for predicting no change", "least_change_taken_as_resolved": "4%"}, "mean coordination number": {"bar": "missed, with an error in a change of 13% (15% among films), against a bar of 10% and 69% for predicting no change", "least_change_taken_as_resolved": "17%"}}}, "known_limit": "In the comparison with measurements, five of nine films with much La or Zr had a calculated κ of 1.6 to 1.8 times the measured one, though two of LaLuO₃ had a third too little. So a rise in κ that comes from adding either may not be real.", "atoms_in_the_cell": {"Al": 24, "O": 64, "Zr": 14}, "density_g_per_cm3": 4.269, "youngs_modulus_gpa": 158.513, "mean_coordination": 5.421, "mean_bond_length_angstrom": 1.956, "formation_energy_ev_per_atom": -3.389, "bulk_modulus_gpa": 120.125, "shear_modulus_gpa": 61.916, "failures": [], "structure_from_the_learned_potential": {"cubic_cell_side_angstrom": 10.473, "positions_angstrom": {"Al": [[10.095, 5.907, 4.727], [4.58, 1.228, 1.001], [3.13, 8.751, 6.885], [0.293, 2.148, 7.877], [2.251, 1.073, 6.107], [1.595, 9.002, 1.663], [8.387, 2.92, 4.025], [3.091, 7.575, 9.626], [6.629, 6.821, 0.174], [8.265, 8.097, 5.327], [6.62, 0.271, 4.241], [8.834, 4.896, 1.404], [0.498, 2.89, 4.692], [5.567, 7.843, 4.651], [4.365, 8.533, 2.039], [4.401, 2.225, 8.528], [2.909, 2.802, 3.312], [2.504, 0.043, 9.389], [9.969, 3.902, 9.621], [6.536, 3.989, 9.415], [3.74, 0.005, 3.894], [9.315, 0.373, 3.236], [6.945, 5.544, 4.238], [0.067, 9.71, 7.212]], "O": [[1.101, 2.445, 6.255], [8.003, 0.913, 9.828], [8.593, 9.085, 0.632], [5.817, 2.847, 0.4], [8.982, 2.934, 7.637], [8.182, 9.693, 4.125], [0.903, 3.862, 8.441], [7.483, 1.463, 3.218], [1.43, 8.246, 6.755], [6.175, 4.95, 2.733], [6.346, 10.203, 8.309], [3.847, 3.759, 9.131], [4.081, 3.823, 4.205], [9.272, 8.446, 6.824], [4.154, 6.58, 8.621], [5.015, 1.379, 4.144], [6.645, 8.208, 6.098], [1.673, 0.717, 7.968], [7.246, 7.341, 3.649], [8.39, 3.544, 2.38], [1.485, 6.355, 4.171], [3.88, 1.992, 6.834], [5.798, 5.322, 10.411], [9.354, 5.538, 8.768], [8.184, 3.794, 10.312], [1.388, 3.695, 3.379], [3.915, 1.041, 9.78], [9.75, 1.758, 4.198], [0.106, 9.032, 8.946], [6.806, 5.075, 7.858], [5.361, 9.485, 3.986], [3.725, 2.58, 1.795], [3.052, 8.09, 0.831], [3.202, 10.048, 5.71], [0.02, 4.66, 0.699], [7.121, 3.768, 4.994], [0.619, 10.366, 5.631], [5.579, 5.938, 5.294], [3.233, 9.065, 8.652], [6.8, 7.634, 9.087], [9.587, 0.602, 7.781], [1.673, 6.58, 9.19], [9.688, 4.094, 4.969], [8.247, 6.111, 5.434], [3.959, 10.36, 2.009], [1.489, 10.254, 0.361], [9.816, 7.714, 4.395], [3.065, 5.048, 6.342], [0.564, 7.489, 1.597], [2.46, 1.38, 4.221], [5.759, 8.173, 0.937], [8.121, 6.464, 1.013], [3.127, 5.319, 2.062], [6.14, 2.602, 8.229], [10.42, 2.097, 9.723], [2.52, 9.034, 3.272], [6.851, 1.169, 5.823], [4.439, 7.255, 3.338], [9.401, 0.985, 1.54], [9.608, 5.768, 2.909], [4.143, 7.623, 6.043], [0.018, 5.914, 6.52], [0.066, 9.568, 2.831], [6.198, 0.456, 1.054]], "Zr": [[5.333, 2.702, 5.507], [6.822, 9.584, 10.134], [7.59, 1.133, 7.707], [1.087, 8.739, 4.627], [8.718, 4.758, 6.933], [9.955, 0.187, 10.179], [3.526, 5.801, 4.544], [2.59, 4.933, 8.2], [10.424, 7.137, 8.132], [4.848, 4.382, 1.502], [5.802, 6.829, 7.41], [7.652, 1.995, 1.155], [1.162, 5.598, 2.116], [8.981, 7.859, 2.369]]}}, "structure_relaxed_by_dft": {"cubic_cell_side_angstrom": 10.468, "positions_angstrom": {"Al": [[10.092, 5.898, 4.697], [4.593, 1.228, 1.012], [3.113, 8.75, 6.892], [0.305, 2.152, 7.882], [2.254, 1.085, 6.132], [1.592, 9.02, 1.68], [8.394, 2.908, 4.024], [3.079, 7.571, 9.656], [6.609, 6.815, 0.181], [8.244, 8.088, 5.306], [6.597, 0.278, 4.246], [8.804, 4.891, 1.412], [0.522, 2.878, 4.673], [5.585, 7.816, 4.612], [4.354, 8.531, 2.066], [4.426, 2.195, 8.527], [2.918, 2.807, 3.304], [2.511, 0.046, 9.401], [9.94, 3.905, 9.606], [6.539, 3.989, 9.408], [3.727, 0.013, 3.907], [9.296, 0.368, 3.233], [6.946, 5.534, 4.216], [0.028, 9.692, 7.196]], "O": [[1.097, 2.46, 6.258], [7.991, 0.902, 9.811], [8.581, 9.075, 0.628], [5.819, 2.826, 0.409], [8.991, 2.953, 7.67], [8.167, 9.694, 4.148], [0.921, 3.865, 8.466], [7.486, 1.456, 3.225], [1.42, 8.234, 6.751], [6.24, 4.944, 2.693], [6.328, 10.212, 8.3], [3.879, 3.714, 9.185], [4.075, 3.902, 4.131], [9.252, 8.433, 6.798], [4.152, 6.577, 8.658], [4.999, 1.397, 4.132], [6.62, 8.191, 6.094], [1.7, 0.762, 7.99], [7.214, 7.35, 3.654], [8.442, 3.506, 2.374], [1.498, 6.338, 4.168], [3.896, 2.005, 6.827], [5.807, 5.308, 10.397], [9.343, 5.533, 8.75], [8.167, 3.79, 10.309], [1.409, 3.719, 3.359], [3.947, 1.011, 9.781], [9.764, 1.744, 4.193], [0.091, 9.031, 8.926], [6.805, 5.075, 7.846], [5.341, 9.469, 3.98], [3.737, 2.575, 1.799], [3.04, 8.129, 0.849], [3.229, 10.061, 5.737], [10.455, 4.675, 0.685], [7.126, 3.76, 4.993], [0.648, 10.363, 5.651], [5.591, 5.925, 5.297], [3.206, 9.05, 8.655], [6.778, 7.637, 9.087], [9.589, 0.618, 7.751], [1.662, 6.579, 9.208], [9.692, 4.082, 4.943], [8.246, 6.1, 5.403], [3.95, 10.364, 2.024], [1.479, 10.258, 0.367], [9.8, 7.704, 4.374], [3.172, 4.946, 6.441], [0.561, 7.503, 1.604], [2.452, 1.41, 4.243], [5.736, 8.165, 0.944], [8.113, 6.466, 0.998], [3.061, 5.318, 1.618], [6.151, 2.612, 8.231], [10.392, 2.102, 9.723], [2.516, 9.043, 3.302], [6.823, 1.192, 5.818], [4.394, 7.205, 3.339], [9.389, 0.955, 1.538], [9.581, 5.773, 2.896], [4.095, 7.581, 6.052], [0.018, 5.904, 6.496], [0.074, 9.574, 2.844], [6.207, 0.447, 1.089]], "Zr": [[5.312, 2.745, 5.486], [6.802, 9.581, 10.134], [7.584, 1.145, 7.699], [1.066, 8.729, 4.628], [8.721, 4.757, 6.909], [9.949, 0.185, 10.17], [3.501, 5.849, 4.708], [2.625, 4.904, 8.296], [10.433, 7.123, 8.125], [4.844, 4.374, 1.495], [5.799, 6.822, 7.423], [7.657, 1.991, 1.15], [1.176, 5.58, 2.06], [8.991, 7.845, 2.339]]}}, "run_times": ["melt and quench on the learned potential PET-MAD-S 1.6 (with VASP's single points, to correct its pressure), 6 runs (102 atoms): 6,225 to 6,914 s each on 4 vCPUs (AMD EPYC).", "r²SCAN+rVV10 relaxation in VASP, 6 runs (102 atoms): 199 to 813 s each on 16 vCPUs (AMD EPYC, Intel Xeon).", "r²SCAN response to a field in VASP, 4 runs (102 atoms): 607 to 1,801 s each on 16 vCPUs (AMD EPYC, Intel Xeon).", "r²SCAN+rVV10 force constants in VASP, 4 runs (102 atoms): 371 to 607 s each on 16 vCPUs (AMD EPYC, Intel Xeon).", "r²SCAN+rVV10 elastic constants in VASP, with no result: 715 s on 16 vCPUs (Intel Xeon).", "HSE06 levels in VASP, 4 runs (102 atoms): 161 to 256 s each on 16 vCPUs (AMD EPYC, Intel Xeon).", "r²SCAN optical spectrum in VASP, 4 runs (102 atoms): 464 to 731 s each on 16 vCPUs (AMD EPYC).", "r²SCAN+rVV10 elastic constants in VASP, 5 runs (102 atoms): 540 to 772 s each on 16 vCPUs (AMD EPYC, Intel Xeon)."]}